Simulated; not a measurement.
{"formula": "Rb2LiBiCl6", "space_group": "Fm-3m", "property": "relaxed structure and formation energy", "method": {"name": "r²SCAN+rVV10", "program": "dft"}, "notes": ["A learned potential took the relaxation's first steps, and DFT finished it. No distortion of lower symmetry was looked for, except any that an order of spins or orbitals brings, so the crystal may be unstable against one.", "The values with spin–orbit coupling rest on a further run, with no atom moved. All the others leave it out. In our tests on four compounds of Pb, formation energies lay 0.12 eV per atom below measured enthalpies on average without the coupling, and 0.03 below with it.", "The hull is built from a list of measured and predicted phases of these elements, in the same method. Most of those were relaxed by a learned potential and then loosely by DFT, which in a few left the potential's cell as it was.", "Without spin–orbit coupling, which lowers free atoms of Tl, Pb, Bi and Po, the cohesive energy is too high.", "The formation energy is relative to bcc Rb, bcc Li, rhombohedral Bi and Cl₂ molecules.", "Our list of phases has no other structure of this formula, so none was compared.", "The relaxed crystal is itself among the listed phases, one from the Materials Project.", "Without spin–orbit coupling, the gap in r²SCAN+rVV10 of a compound of Pb, Bi or Po can be far wider than the real one, as it is in PbTe and Bi₂Te₃.", "With spin–orbit coupling a gap in r²SCAN+rVV10 is usually too narrow, so it needn't be nearer the real one than the gap without."], "values": {"formation_energy_eV_per_atom": -1.876, "energy_above_hull_meV_per_atom": 23, "cohesive_energy_eV_per_atom": 3.25, "band_gap_eV": 4.04, "gap_is_direct": false, "least_direct_gap_eV": 4.45, "density_g_per_cm3": 3.56, "volume_Å3_per_atom": 27.99, "magnetic_order": "none", "formation_energy_with_spin_orbit_eV_per_atom": -1.831, "band_gap_with_spin_orbit_eV": 2.89, "least_direct_gap_with_spin_orbit_eV": 3.38, "dimensions_of_bonding": 3, "is_polar": false, "nearest_neighbours_Å": {"Li–Cl": 2.51, "Bi–Cl": 2.68, "Rb–Cl": 3.67}, "neighbours": {"Rb": "12 Cl at 3.67 Å [RbCl₁₂ cuboctahedron]", "Li": "6 Cl at 2.51 Å [LiCl₆ octahedron]", "Bi": "6 Cl at 2.68 Å [BiCl₆ octahedron]", "Cl": "1 Li at 2.51 Å, 1 Bi at 2.68 Å and 4 Rb at 3.67 Å"}, "lowest_mixture_of_other_formulas": [{"formula": "Rb2BiCl5", "space_group": "Pnma", "share_of_atoms": 0.8, "formation_energy_eV_per_atom": -1.843, "structure_is_from": "Alexandria"}, {"formula": "LiCl", "space_group": "Fm-3m", "share_of_atoms": 0.2, "formation_energy_eV_per_atom": -2.126, "structure_is_from": "the Materials Project"}], "energy_above_that_mixture_meV_per_atom": 23}, "structure": {"cell": {"a": 10.384}, "sites": [["Rb", "8c", 0.25, 0.25, 0.25], ["Li", "4a", 0, 0, 0], ["Bi", "4b", 0.5, 0.5, 0.5], ["Cl", "24e", 0.2418, 0, 0]], "relaxed_in": "r²SCAN+rVV10", "before_relaxation": {"source": "a calculated one from the Materials Project", "space_group": "Fm-3m", "cell": {"a": 10.628}, "sites": [["Rb", "8c", 0.25, 0.25, 0.25], ["Li", "4a", 0, 0, 0], ["Bi", "4b", 0.5, 0.5, 0.5], ["Cl", "24e", 0.2445, 0, 0]]}}, "notes_on_the_results": {"notes": ["Through its 6 Cl, Li shares corners with 6 Bi. Through its 6 Cl, Bi shares corners with 6 Li. That count leaves out Rb.", "No moments survive from a start with parallel spins.", "The band gap is indirect, from X to L. The least direct gap lies at L."], "on_the_method": {"known_error": "On compounds with a large volume per atom in our tests, it missed measured formation enthalpies by 0.06 eV per atom and volumes by 1.7% on average. Its competing phases and elements may have used any of our builds. Put on one zero, their energies agreed within 0.13 meV per atom in nine of ten, but about one magnetic run in fifty ended in another state."}}, "run_times": {"relaxation_and_ground_state": ["The learned potential PET-MAD, first guess at the structure, which DFT may not use (10 atoms): 13 s on 4 vCPUs (Intel Xeon).", "r²SCAN+rVV10 single point, 2 runs (10 atoms, 3×3×3 k-mesh): 6 s and 13 s (spin-polarised) on 4 vCPUs.", "r²SCAN+rVV10 relaxation, 2 runs (10 atoms): 9 s (5×5×5 k-mesh, 2 steps) and 10 s (3×3×3 k-mesh, 5 steps) on 4 vCPUs (AMD EPYC).", "r²SCAN+rVV10 single point with band energies, 2 runs (10 atoms, 3×3×3 k-mesh): 8 s (bands at 22 k-points) and 10 s (bands at 6 k-points) on 4 vCPUs.", "r²SCAN+rVV10+SOC single point with band energies, 2 runs (10 atoms, 3×3×3 k-mesh): 5 s (with a search for the band edges over many further k-points) and 6 s (bands at 9 k-points) on 16 vCPUs (AMD EPYC).", "Together these used 7.5 vCPU-minutes."]}}